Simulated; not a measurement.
{"compound": "Sc(C5HMe4)2(BH4)", "formula": "C18H30BSc", "g_per_mol": 302.2, "ligands_with_charges_guessed_from_their_bond_lengths": {"C5HMe4": "Cc1c(C)c(C)[cH-]c1C, bound by 5 C", "BH4": "[BH4-], bound by 1 B and 2 H"}, "crystal": "The start is a measured structure (at 98 K, Demir et al., 2012, doi:10.1039/c2dt30861d; COD 7019885). As it's used here, it's in P2_1/c and is made of molecules, with 4 C18H30BSc in a primitive cell.", "method": "Plane-wave PAW DFT in VASP 6.6.1, at 520 eV, without spin–orbit coupling. rev-vdW-DF2 relaxed the crystal, with its cell and in its starting symmetry unless a mode at Γ proved clearly unstable, and the free molecule. r²SCAN-D4, r²SCAN+rVV10 and, in all but the dearest crystals, PBE0-D4 are single points on those structures. The compound is taken to stay this crystal and to evaporate whole: melting, other crystal forms, the loss of a ligand and decomposition weren't calculated, so a value doesn't show that it can be sublimed. Each molecule is in a cube that keeps it over 9 Å from its images, with a dipole correction. The crystal's k-mesh is 2×2×2 for its energies, in a primitive cell of 11.1×12.5×12.5 Å, and repeats over at least 10.5 Å for its relaxation. PBE0's exact exchange is cut off at 7 Å in both phases. No larger or smaller molecule was tried in the vapour. Its vibrations weren't calculated, so it has no vapour pressure, and the crystal's stability is untested.", "known_errors": ["In a check against measurements, rev-vdW-DF2 met our marks for enthalpies and temperatures, but missed our mark for changes between like compounds. They're mostly halides, carbonyls, cyclopentadienyls and β-diketonates, with no amide or alkoxide. Some vibrations, single points and gases' shapes were redone after its first scores.", "On 69 measured crystals the enthalpy's mean error was 13% in rev-vdW-DF2, 13% in r²SCAN-D4, 19% in r²SCAN+rVV10 and 11% in PBE0-D4, with biases of +8%, +3%, +17% and +3%. Part of that is the measurements', as two of one compound differ by 13% on average, in the 39 that have several. In rev-vdW-DF2 the change between 92 like pairs was off by 14 kJ/mol (81% of its mean size), with the right sign in 40 of the 53 changes of 10 kJ/mol or more.", "On 29, the kelvins at which a measured pressure is reached were off by 8%, 12%, 8% and 12%, in that order of methods, and the pressures by a mean 1.0, 1.6, 1.0 and 1.7 powers of ten. For the 16 metal-organics, hypothetical packings included, log10 of the calculated pressure over the measured one averaged +1.2, +1.9, +0.1 and +2.4, and 9 M(acac)3's entropies of sublimation were 12 to 20% too high, which r²SCAN+rVV10's high enthalpies offset.", "Hypothetical packings were off by 24% in 25 enthalpies and 15% in 6 temperatures, in rev-vdW-DF2. The worst temperature, ZrBr4's, was off by -44%.", "A second DFT program, our DFT code, repeated 44 early crystals' static energies on the same structures. It differed by a mean 1.5% in r²SCAN+rVV10, but was always lower in rev-vdW-DF2: by 4 to 7% for compounds with carbon, and by up to 18% for halides.", "In small crystals, 680 eV (six tested) or finer grids (five) moved the static energies by 0.6% at most. Another 3 Å on the least vacuum and the mesh's least repeat (eleven) moved them by up to 0.3%, or 2% in SbI3. A larger cell for the vibrations moved six crystals' entropies by up to 1.6%, and their lowest optical modes by up to 7%, but in 39 whose first cell had forces of over 0.04 eV/Å it moved the entropy by up to 6%, and in 17 of those a low mode by 10 to 58%. ", "For a random 30 early molecules of over 35 atoms, a longer search of the gas's shapes, from another seed, gained at most 0.6 kJ/mol (0.3% of the static energy). "], "spin": {"net_unpaired_electrons": "0", "about": "No other spin of the crystal's own molecule was calculated."}, "sublimation": [{"change": "Sc(C5HMe4)2(BH4), crystal → Sc(C5HMe4)2(BH4), gas", "static_energy_kJ_per_mol": {"rev-vdW-DF2": 133.3, "r²SCAN-D4": 115.0, "r²SCAN+rVV10": 133.3, "PBE0-D4": 111.2, "range": "22.1 kJ/mol, 18% of their mean size"}, "enthalpy_at_298_K_kJ_per_mol_guessed_as_2RT_less": {"rev-vdW-DF2": 128.4, "r²SCAN-D4": 110.0, "r²SCAN+rVV10": 128.4, "PBE0-D4": 106.2, "range": "22.2 kJ/mol, 19% of their mean size"}}], "parts_of_the_first_static_energy_kJ_per_mol": {"parting_the_rigid_molecules_in_rev-vdW-DF2": 137.4, "their_relaxing_in_the_gas_in_rev-vdW-DF2": -4.1, "the_D4_term_of_r²SCAN-D4": 73.9, "the_D4_term_of_PBE0-D4": 118.8}, "in_rev-vdW-DF2": {"mean_bonds_Å": {"measured": {"Sc–C": 2.46, "Sc–B": 2.543}, "relaxed_crystal": {"Sc–C": 2.462, "Sc–B": 2.539}, "gas": {"Sc–C": 2.466, "Sc–B": 2.515}}, "crystal": {"density_g_per_cm3": 1.184, "short_contacts_between_molecules_Å": {"C···H": 2.54, "H···H": 2.2, "B···H": 2.96}, "space_group": "P2_1/c", "hall_symbol": "-P 2ybc", "cell_Å_and_degrees": [12.493, 11.112, 15.595, 90.0, 128.454, 90.0], "fractional_sites": "Sc 0.2456 0.8087 0.2743; C 0.0074 0.6696 0.0191; C 0.2793 0.0670 0.1679; C 0.2475 0.4955 0.2483; C 0.5642 0.8558 0.3396; C 0.8878 0.8259 0.1143; C 0.0483 0.0791 0.1943; C 0.3653 0.5928 0.4840; C 0.5639 0.8141 0.5419; C 0.1691 0.8552 0.0920; C 0.3943 0.6750 0.2659; C 0.0619 0.7878 0.0776; C 0.1813 0.9676 0.1407; C 0.3373 0.6038 0.3042; C 0.4803 0.7645 0.3456; C 0.0065 0.8599 0.1175; C 0.0799 0.9713 0.1560; C 0.3900 0.6481 0.4100; C 0.4788 0.7469 0.4357; B 0.2129 0.8823 0.4108; H 0.9732 0.6100 0.0544; H 0.9181 0.6844 0.9324; H 0.0839 0.6213 0.0185; H 0.3427 0.0946 0.2546; H 0.2233 0.1480 0.1190; H 0.3492 0.0407 0.1506; H 0.1503 0.5018 0.2357; H 0.2996 0.4134 0.2975; H 0.2221 0.4820 0.1677; H 0.5293 0.8648 0.2553; H 0.5610 0.9460 0.3676; H 0.6730 0.8293 0.3922; H 0.9027 0.8561 0.1884; H 0.8727 0.7277 0.1080; H 0.7916 0.8663 0.0430; H 0.0012 0.0540 0.2323; H 0.1410 0.1313 0.2552; H 0.9771 0.1397 0.1247; H 0.2567 0.5712 0.4402; H 0.3974 0.6540 0.5516; H 0.4234 0.5080 0.5204; H 0.6589 0.7641 0.6037; H 0.5949 0.9030 0.5329; H 0.5087 0.8276 0.5751; H 0.2302 0.8251 0.0682; H 0.3745 0.6627 0.1877; H 0.1251 0.9521 0.3907; H 0.2891 0.8496 0.5058; H 0.1564 0.7916 0.3496; H 0.2830 0.9322 0.3879"}, "gas": {"Sc(C5HMe4)2(BH4)": {"search": "The learned potential OrbMol-v2 relaxed 32 shaken starts, with any groups turned, and no other isomer tried. DFT relaxed the shape that it has in the crystal's start, and the potential's lowest. They ended within 0.3 kJ/mol. One ring was then turned halfway to its next atom and it was relaxed again, which gained under 0.3 kJ/mol, if anything.", "ligand_atoms_at_bonding_distance": "Sc has 1 B and 10 C and 2 H", "dipole_D": 3.64, "structure_Å": "Sc 0.192 0.031 0.199; C -2.434 -2.267 0.175; C -1.855 2.865 0.302; C 0.820 -3.031 -1.372; C -0.063 1.867 -2.757; C -1.272 -1.466 3.044; C -1.031 1.719 3.137; C 3.407 -1.339 -0.681; C 2.839 1.716 -1.424; C -2.206 0.314 -0.127; C 0.023 -0.663 -2.131; C -2.033 -0.889 0.615; C -1.797 1.412 0.674; C 0.963 -1.546 -1.536; C 0.563 0.654 -2.134; C -1.523 -0.528 1.901; C -1.385 0.894 1.940; C 2.114 -0.777 -1.186; C 1.865 0.583 -1.547; B 1.930 0.309 1.996; H -1.711 -3.038 0.485; H -3.408 -2.550 0.613; H -2.538 -2.323 -0.918; H -0.899 3.388 0.483; H -2.617 3.394 0.900; H -2.115 2.994 -0.757; H 1.035 -3.366 -0.342; H 1.526 -3.568 -2.029; H -0.194 -3.364 -1.631; H -1.146 1.733 -2.892; H 0.093 2.779 -2.159; H 0.370 2.064 -3.754; H -0.448 -1.114 3.681; H -1.017 -2.478 2.694; H -2.171 -1.561 3.679; H -0.369 1.180 3.826; H -0.521 2.652 2.855; H -1.946 1.997 3.692; H 3.248 -2.216 -0.036; H 3.974 -0.603 -0.098; H 4.038 -1.662 -1.528; H 3.492 1.772 -2.313; H 2.327 2.687 -1.339; H 3.484 1.600 -0.541; H -2.593 0.383 -1.143; H -0.952 -0.950 -2.524; H 1.646 0.466 3.162; H 3.118 0.296 1.765; H 1.423 -0.782 1.595; H 1.391 1.232 1.314"}}}, "run_times": ["r²SCAN single point on a molecule, to choose its spin, in VASP (50 atoms): 85 s on 16 vCPUs (AMD EPYC).", "rev-vdW-DF2 relaxation of a crystal and its cell in VASP (200 atoms): 1,076 s on 16 vCPUs (AMD EPYC).", "single points on a crystal, up to r²SCAN+rVV10, in VASP (200 atoms): 1,257 s on 16 vCPUs (AMD EPYC).", "single points on a crystal, up to PBE0, in VASP (200 atoms): 5,922 s on 32 vCPUs (AMD EPYC).", "rev-vdW-DF2 single point on a molecule in its crystal's shape, in VASP (50 atoms): 205 s on 16 vCPUs (AMD EPYC).", "a search of a molecule's shapes, with the learned potential OrbMol-v2 (50 atoms): 295 s on 8 vCPUs (AMD EPYC).", "rev-vdW-DF2 relaxation of a molecule in VASP, 3 runs (50 atoms): 807 to 1,299 s each on 16 vCPUs (AMD EPYC, Intel Xeon).", "single points on a molecule, up to r²SCAN+rVV10, in VASP (50 atoms): 463 s on 16 vCPUs (AMD EPYC).", "single points on a molecule, up to PBE0, in VASP (50 atoms): 429 s on 16 vCPUs (AMD EPYC)."]}